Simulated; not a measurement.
{"formula": "Sc2CrRu3", "space_group": "P6_3/mmc", "property": "Mössbauer parameters", "of": {"nucleus": "99Ru"}, "method": {"name": "r²SCAN", "program": "dft", "known_error": "In our tests its isomer shifts missed 11 measured ones by 0.06 mm/s on average, of a range of 1.9."}, "notes": ["The parameters are for atoms at rest. Velocities are for the γ ray of 89.4 keV. The coupling is eQVzz, for the excited level's tabulated quadrupole moment Q of +231 mb (Stone, IAEA, INDC(NDS)-0833, 2021).", "The hyperfine field rests on the calculated magnetic order, leaves out its orbital and dipolar parts, which can be as large, and isn't given as a value. In our tests on two oxides, with parallel spins, it was 0.9 and 2.9 times the measured one.", "The isomer shift is against Ru metal, from the density at the nucleus by a straight line that is fitted to the measured shifts of 11 sites. Four of those are complex ions, which we calculated in salts of our own choice. We haven't compared this nucleus's calculated couplings with measured ones.", "The gradients are those of the magnetic state, whose order, uneven filling of the orbitals or slight distortion can give a site a gradient or an asymmetry that the structure's symmetry forbids.", "The remaining notes are on the crystal's structure and ground state.", "r²SCAN puts the magnetic metals Cr, Fe and Co too low in energy beside many of their compounds, so one that has been made can seem unstable, most of all where that element is among its competing phases.", "r²SCAN can give a metal moments that are too large, or that the real one lacks, and can choose the wrong order."], "values": {"sites": {"Ru": {"isomer_shift_mm_per_s": 0.23, "quadrupole_coupling_mm_per_s": 0.21, "Vzz_1e21_V_per_m2": 2.69, "asymmetry": 0.29, "Vzz_axis": "along c", "contact_hyperfine_field_T": null}}}, "structure": {"cell": {"a": 5.219, "c": 8.15}, "sites": [["Sc", "4f", "1/3", "2/3", 0.0663], ["Cr", "2a", 0, 0, 0], ["Ru", "6h", 0.8281, 0.6562, 0.25]], "relaxed_in": "r²SCAN", "starting_structure": "a calculated one from the Alexandria database"}, "ground_state": {"method": "r²SCAN", "program": "dft", "energy_above_hull_meV_per_atom": 50, "magnetic_order": "antiferromagnetic"}, "notes_on_the_results": {"notes": ["At Ru the calculation gives a contact hyperfine field of zero.", "By Löwdin's projections, Ru's d orbitals hold 7.39 electrons, and dxy + dx²−y² − (dxz + dyz)/2 − dz² is −0.13, with z along the axis of Vzz. These counts move charge from anions to cations, so they compare only between sites with like neighbours, and to about 0.03 electron. A positive imbalance makes Vzz more positive, but uneven p orbitals, which aren't counted, often outweigh it."]}, "run_times": {"this_property": ["r²SCAN single point with electric field gradients, 2 runs (12 atoms, spin-polarised): 29 s (600 k-points) and 59 s (1,152 k-points) on 16 vCPUs.", "r²SCAN single point (12 atoms, 600 k-points, spin-polarised): 33 s on 16 vCPUs (AMD EPYC).", "Together these used 32 vCPU-minutes."]}}